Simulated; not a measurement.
{"formula": "Mn2Rh3Ga", "space_group": "Cmmm", "property": "magnetic ground state among collinear orders", "method": {"name": "r²SCAN", "program": "dft", "known_error": "On metals of V to Ni other than oxides and halides in our tests, it told rightly whether a magnet has a net moment or is an antiferromagnet in 82 of 96, made strong magnets' net moments 14% too large on average, and gave moments to 13 of 22 that have no magnetic order. Its competing phases and elements may have used any of our builds. Put on one zero, their energies agreed within 0.13 meV per atom in nine of ten, but about one magnetic run in fifty ended in another state."}, "notes": ["The moments are spins alone, and a site's is that within a sphere whose radius is about 0.4 of its atom's shortest bond.", "A label such as Mn1 counts that element's sites, in the structure's order.", "Plain r²SCAN's moments in the antiferromagnetic metals that we tested were about right where the measured ones are large, but 1 to 2 μB too high where those are about 2 μB or less. Plain r²SCAN also gives moments, small or large, to many metals that have no magnetic order.", "r²SCAN's large moments on Mn made several metals' volumes over 5% too large in our tests."], "caution": "Some of these results are doubtful; see the notes after them.", "values": {"magnetic_order": "antiferromagnetic", "kind_of_order_is_decided_in_this_method": true, "net_moment_μB_per_formula_unit": 0.0, "site_moments_μB": {"Mn1": [3.9, -3.9], "Mn2": [3.85, -3.85], "Mn3": [3.92, -3.92], "Rh1": [0.47, -0.47], "Rh2": [0.24, -0.24]}, "list_of_orders": [{"order": "the ground state's order (spins opposed in all of the Mn3–Mn3 pairs at 3.02 Å, none of the Mn1–Mn2 pairs at 3.02 Å and none of the Mn1–Mn3 pairs at 3.03 Å)", "energy_meV_per_magnetic_atom": -20}, {"order": "spins opposed in all of the Mn3–Mn3 pairs at 3.02 Å, half of the Mn1–Mn2 pairs at 3.02 Å and none of the Mn1–Mn3 pairs at 3.03 Å", "energy_meV_per_magnetic_atom": -12.1}, {"order": "spins opposed in none of the Mn3–Mn3 pairs at 3.02 Å, half of the Mn1–Mn2 pairs at 3.02 Å and all of the Mn1–Mn3 pairs at 3.03 Å", "energy_meV_per_magnetic_atom": -1.1}, {"order": "parallel spins", "energy_meV_per_magnetic_atom": 0}]}, "structure": {"cell": {"a": 4.24, "b": 12.771, "c": 6.127}, "sites": [["Mn", "2a", 0, 0, 0], ["Mn", "2d", 0, 0, 0.5], ["Mn", "4i", 0, 0.3323, 0], ["Rh", "4l", 0, 0.5, 0.2507], ["Rh", "8n", 0, 0.1694, 0.2591], ["Ga", "4j", 0, 0.3393, 0.5]], "relaxed_in": "r²SCAN", "starting_structure": "a calculated one from the Alexandria database"}, "ground_state": {"method": "r²SCAN", "program": "dft", "energy_above_hull_meV_per_atom": 6}, "notes_on_the_results": {"notes": ["By their coarse meshes of k-points, the list's energies can be several meV off.", "Spins are opposed in all of the Mn3–Mn3 pairs at 2.99 Å and in none of the Mn1–Mn3 pairs at 3.01 Å. The spins form (010) layers 2.1 Å apart, three up and three down.", "This is the lowest state found from 21 collinear starts. The list's distances and energies, per Mn, are from rougher runs with fewer k-points, on the structure relaxed from parallel spins. With the two compared states relaxed and with the full k-points, this state lies 24 meV per Mn below parallel spins. The list leaves out further states, from +4.2 up."]}}